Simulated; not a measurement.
{"formula": "K2MnNb6Cl18", "space_group": "R-3", "property": "magnetic ordering temperature, exchange couplings and magnons", "method": {"name": "r²SCAN+U (U = 1.7 eV on Mn) fit to collinear orders' energies, with a classical Monte Carlo", "program": "The DFT code and UppASD 6.0.2", "known_error": "On oxides and fluorides with a U it was mostly too low, and came within a quarter of the measured ordering temperature for 7 of 9 in our first test but only 1 of 11 in a second, where it gave 0.1 to 2 times the measured one, and it was far too high for a ferromagnetic iodide."}, "notes": ["These values belong to the calculated collinear order, which may well not be the real one, and another order would have others.", "The couplings are from the energies of collinear orders, with the relaxed crystal held. 6 runs were made, in cells of up to 54 atoms. The k-meshes have 8 to 16 points.", "The Curie–Weiss temperature is much rougher than an ordering temperature, and can have the wrong sign where couplings compete.", "With the same couplings, quantum spins S would have mean-field and Curie–Weiss temperatures (S + 1)/S times as large as these classical ones.", "With a U the couplings and magnons may still be too strong. Classical spins order too low, which can hide that in the temperature.", "The remaining notes are on the crystal's structure and ground state.", "In our tests on five chlorides and bromides, the gap in r²SCAN with a U was up to 1.5 eV too narrow.", "r²SCAN+U can choose the wrong magnetic order, or give one to a crystal that really has none."], "caution": "Some of these results are doubtful; see the notes after them.", "values": {"curie_temperature_K": null}, "structure": {"cell": {"a": 9.226, "c": 25.384}, "sites": [["K", "6c", 0, 0, 0.2775], ["Mn", "3a", 0, 0, 0], ["Nb", "18f", 0.0426, 0.2007, 0.5469], ["Cl", "18f", 0.0293, 0.2436, 0.9413], ["Cl", "18f", 0.0496, 0.2355, 0.389], ["Cl", "18f", 0.0504, 0.2445, 0.1675]], "relaxed_in": "r²SCAN+U (U = 1.7 eV on Mn)", "starting_structure": "a calculated one from the Materials Project"}, "ground_state": {"method": "r²SCAN+U", "program": "dft", "energy_above_hull_meV_per_atom": 0, "magnetic_order": "ferromagnetic", "kind_of_order_is_decided_in_this_method": false}, "notes_on_the_results": {"notes": ["The fit is too poor for any of the figures below to be given as a value. Such a misfit comes from couplings of more than two spins, from orbitals that are filled differently in different orders, or from longer couplings than could be fitted.", "They are fitted to E = −Σ J e·e over pairs of unit vectors, so a positive J favours parallel spins. There are 2 couplings, out to 10.0 Å, which take in those of longer bonds. Of the couplings, 1 is too small to tell from none, and taken as none. The fit misses the energies by 0.02 meV per spin, where those energies span 0.12 meV per spin. The spins are Mn 5.0 μB, by the orders' net moments.", "The chief couplings in meV, each with the first atom's number of such neighbours: Mn–Mn −0.02 (6 at 10.00 Å).", "All of one atom's couplings add up to: Mn −0.11 meV.", "Cooled in UppASD, the model ends in another collinear order, 0.11 meV per spin below this order. In that state the Mn–Mn pairs at 10.00 Å that are parallel in this order have a mean cosine of −1.00.", "In a classical Monte Carlo (UppASD) the cooled state orders at 0.30 K, against 0.41 K in mean field. That state isn't the collinear order that was calculated. The order's stiffness depends on distant couplings, which stand in for all longer ones, so the Monte Carlo's figure is rough. The Curie–Weiss temperature is −0.41 K.", "The remaining notes are on the crystal's structure and ground state.", "The magnetic order is undecided, since the lowest states are too close to rank with confidence. The spins lie 9.2 Å or more apart and hardly couple, so they would be paramagnetic at all but the lowest temperatures."]}, "run_times": {"this_property": ["r²SCAN+U single point, 6 runs (54 atoms, spin-polarised): from 16 s (16 k-points) to 36 s (12 k-points) on 16 vCPUs (AMD EPYC), summing to 2.7 min.", "UppASD, classical Heisenberg Monte Carlo temperature scan with the model's ground state (1 spin and 3 couplings per cell, supercells of some thousands of spins): 19 s on 16 vCPUs (Intel Xeon).", "Together these used 48 vCPU-minutes."]}}